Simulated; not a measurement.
{"formula": "Ca2LaNi9", "space_group": "R-3m", "property": "electric field gradients and quadrupole couplings", "method": {"name": "r²SCAN", "program": "our DFT code", "known_error": "In our tests on 74 crystals, none a known magnet or with a U, 83 quadrupole couplings lay typically 10% from the measured ones, but small ones can be far off, and in four salts with nearly degenerate d orbitals Fe's Mössbauer splittings were mostly 1.6 to 3 times too large."}, "notes": ["The gradients are for atoms at rest. Vzz is the tensor's principal value of largest size. A coupling is the size of eQVzz/h, for the isotope's tabulated quadrupole moment Q (Stone, IAEA, INDC(NDS)-0833, 2021). A site's number counts its element's sites in the structure's order.", "The gradients are those of the magnetic state, whose order, uneven filling of the orbitals or slight distortion can give a site a gradient or an asymmetry that the structure's symmetry forbids. Where it makes a site's atoms differ, the largest is given. An NQR line leaves out the hyperfine field of that order, which would split it."], "caution": "Some of these results are doubtful; see the notes after them.", "values": {"sites": {"Ca": {"Vzz_1e21_V_per_m2": 0.03}, "La": {"Vzz_1e21_V_per_m2": 9.7, "asymmetry": 0.0, "Vzz_axis": "along c", "isotope": "139La", "quadrupole_coupling_size_MHz": 48.3, "highest_NQR_line_MHz": 10.3}, "Ni1": {"Vzz_1e21_V_per_m2": -1.64, "asymmetry": 0.0, "isotope": "61Ni", "quadrupole_coupling_size_MHz": 6.41, "highest_NQR_line_MHz": 3.21}, "Ni2": {"Vzz_1e21_V_per_m2": -1.25, "asymmetry": 0.0, "isotope": "61Ni", "quadrupole_coupling_size_MHz": 4.9, "highest_NQR_line_MHz": 2.45}, "Ni3": {"Vzz_1e21_V_per_m2": -1.89, "asymmetry": 0.73, "isotope": "61Ni", "quadrupole_coupling_size_MHz": 7.42, "highest_NQR_line_MHz": 4.03}}}, "structure": {"cell": {"a": 4.988, "c": 24.218}, "sites": [["Ca", "6c", 0, 0, 0.1419], ["La", "3a", 0, 0, 0], ["Ni", "3b", 0, 0, 0.5], ["Ni", "6c", 0, 0, 0.3324], ["Ni", "18h", 0.1655, 0.8345, 0.4146]], "relaxed_in": "r²SCAN", "starting_structure": "a calculated one from the Open Quantum Materials Database"}, "ground_state": {"method": "r²SCAN", "program": "our DFT code", "energy_above_hull_meV_per_atom": 0, "magnetic_order": "ferromagnetic", "kind_of_order_is_decided_in_this_method": false}, "notes_on_the_results": {"notes": ["The gradient at Ni1, Ni2 and Ni3 is less sure than the known error says. In our repeats of gradients over 0.3 × 10²¹ V/m² that passed our other checks, our DFT code's and VASP's sizes differed by over a quarter at 17 of 48 sites of Ni and 12 of 44 of Ir, against 4% of all others.", "At Ca, Ni1, Ni2 and Ni3, a coarser mesh of k-points may change the gradient by up to a quarter, or by 0.04 × 10²¹ V/m² where it is small.", "At Ca the asymmetry comes out as 0.00, and 43Ca's coupling and highest NQR line as 0.034 and 0.007 MHz. Only Vzz is given as a value, and it shows only that the gradient is near zero, since in a metal so small a one may be mostly the k-mesh's noise.", "The remaining notes are on the crystal's structure and ground state.", "The magnetic order is undecided, since the lowest states are too close to rank with confidence. DFT often gives a metal weak moments that the real one lacks, so this one's may not be real."]}, "run_times": {"this_property": ["Our DFT code, r²SCAN single point with electric field gradients, 2 runs (12 atoms, spin-polarised): 36 s (500 k-points) and 73 s (1,323 k-points) on 16 vCPUs."]}}